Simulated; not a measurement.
{"formula": "BaIn2(P2O7)2", "space_group": "C2/c", "property": "surface energy and band edges", "of": {"face": "(0 1 0)", "termination": "half a plane of O, with half a plane of Ba at 0.76 Å, 2 P at 1.39 Å, half a plane of O at 1.51 Å and 2 O at 1.62 Å beneath it as cut"}, "method": {"name": "r²SCAN on a slab, with HSE06 for the band edges that are marked so", "program": "dft", "known_error": "In our tests on ten faces, ionisation energies were on average 0.4 eV off in HSE06 and 0.8 in r²SCAN, and up to 1.1 and 1.7 too low (MgO), and seven faces' affinities 0.3 and 0.4 eV off on average, and up to 0.9 and 1.2; the surface energy is untested."}, "notes": ["The band edges are the crystal's own, and leave out the face's states in the gap.", "The cut isn't flat, but goes round some atoms.", "The cut breaks 11.4 Ba–O (2.82 to 3.35 Å) and 3.8 In–O (2.11 Å) bonds per nm², for the two new faces together.", "The slab is bare and stoichiometric. A learned potential (PET-OMat) chose its cut and starting positions, from which r²SCAN relaxed it, with its middle held. A reconstruction may have been missed.", "The remaining notes are on the crystal's structure and ground state.", "The gap in r²SCAN is typically 20 to 30% too narrow, by our tests."], "caution": "Some of these results are doubtful; see the notes after them.", "values": {"surface_energy_J_per_m2": 0.71, "ionisation_energy_eV": 6.98, "electron_affinity_eV": 1.95, "ionisation_energy_hse06_eV": 7.82, "electron_affinity_hse06_eV": 1.63, "gap_at_face_eV": 3.58, "filled_surface_states_above_valence_top_eV": 0.66, "empty_surface_states_below_conduction_bottom_eV": 0.79, "tensile_surface_stress_averaged_over_directions_N_per_m": 1.0, "outer_atoms_move_out_from_slab_middle_A": {"O": {"least": 0.0, "greatest": 0.15}}}, "structure": {"cell": {"a": 10.946, "b": 10.685, "c": 9.914, "beta": 103.54}, "sites": [["Ba", "4c", 0.25, 0.25, 0], ["In", "4a", 0, 0, 0], ["In", "4e", 0, 0.4462, 0.25], ["P", "8f", 0.0559, 0.309, 0.5605], ["P", "8f", 0.2245, 0.0449, 0.3002], ["O", "8f", 0.0158, 0.1785, 0.5941], ["O", "8f", 0.0373, 0.402, 0.9017], ["O", "8f", 0.0683, 0.3198, 0.4129], ["O", "8f", 0.1347, 0.0863, 0.1666], ["O", "8f", 0.1637, 0.0143, 0.418], ["O", "8f", 0.187, 0.4386, 0.2143], ["O", "8f", 0.1905, 0.3301, 0.6639]], "relaxed_in": "r²SCAN", "starting_structure": "a calculated one from the Materials Project", "slab": {"atoms": 126, "thickness_A": 16.0, "surface_cell": {"a": 9.91, "b": 10.95, "gamma": 76.5}}}, "ground_state": {"method": "r²SCAN", "program": "dft", "energy_above_hull_meV_per_atom": 0, "magnetic_order": "none"}, "notes_on_the_results": {"notes": ["Relaxing moves Ba atoms by up to 1.6 Å, so the values are of a face that has rearranged, and may no longer end as it was cut.", "The surface stress isn't converged with thickness: a thinner slab gives 0.6 N/m."]}, "run_times": {"this_property": ["The learned potential PET-OMat, first guess at the structure, which DFT may not use (42 atoms): 12 s on 4 vCPUs (AMD EPYC).", "The learned potential PET-OMat, screening and relaxations of candidate slabs, 5 runs (at most 128 atoms): from 4.5 min (1 face) to 18 min (12 faces) on 16 vCPUs (AMD EPYC), summing to 45 min.", "r²SCAN relaxation in a fixed cell, 4 runs (4 k-points, cell with vacuum): from 64 s (84 atoms, 6 steps) to 5.8 min (210 atoms, 10 steps) on 16 vCPUs (AMD EPYC), summing to 13 min.", "r²SCAN single point, 23 runs: from 12 s (42 atoms, 24 k-points) to 25 min (210 atoms, 24 k-points, cell with vacuum) on 16 vCPUs (AMD EPYC), summing to 2.3 h.", "r²SCAN single point (42 atoms, 20 k-points): 35 s on 4 vCPUs (AMD EPYC).", "r²SCAN single point with band energies, 2 runs (bands at 14 k-points, cell with vacuum): 2.6 min (126 atoms, 6 k-points) and 6.8 min (210 atoms, 4 k-points) on 16 vCPUs (AMD EPYC).", "r²SCAN single point with band energies, 2 runs (42 atoms, bands at 1 k-point): 20 s (12 k-points) and 26 s (18 k-points) on 4 vCPUs (AMD EPYC).", "HSE06 single point (42 atoms, 12 k-points): 24 s on 16 vCPUs (AMD EPYC).", "HSE06 single point (84 atoms, 4 k-points, cell with vacuum): 3.2 min on 16 vCPUs (AMD EPYC).", "Together these used 56 vCPU-hours.", "These runs were for 6 cuts of its faces together."]}}